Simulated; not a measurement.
{"material": "amorphous Hf₆₀Y₁₆Zr₁₆Mg₈ oxide", "nominal_atomic_percent": {"Hf": 21.13, "Mg": 2.82, "O": 64.79, "Y": 5.63, "Zr": 5.63}, "how_its_cells_were_made": "The learned potential PET-MAD-S 1.6 cooled 6 melts of about 100 atoms (starting temperature 4200 to 4500 K) at 92 to 99 K/ps, with its pressure corrected to DFT's, to 45% of their starting temperature, and then to 300 K in a few ps. VASP, in r²SCAN+rVV10 without spin, then relaxed each glass's atoms and volume at 0 K. Springs kept the hot anions from pairing. So fast a quench leaves more disorder than a real glass has, and the composition may really crystallise or unmix.", "cell": "Number 4 of 6. One cell's values scatter about the glass's.", "atoms_in_the_cell": {"Hf": 21, "Mg": 3, "O": 63, "Y": 4, "Zr": 6}, "structure": {"method": "A learned potential's quench, last relaxed in r²SCAN+rVV10 by our DFT code.", "cubic_cell_side_angstrom": 10.536, "positions_angstrom": {"Hf": [[4.21, 5.1, 8.26], [4.61, 5.91, 5.08], [5.92, 6.46, 0.26], [0.69, 3.5, 8.38], [7.55, 9.16, 1.03], [0.33, 4.3, 1.36], [7.76, 3.43, 8.29], [1.62, 1.21, 0.02], [0.24, 8.89, 5.61], [6.3, 0.71, 3.19], [1.91, 7.25, 3.3], [9.12, 6.15, 9.7], [1.42, 7.73, 0.08], [3.19, 1.78, 2.84], [3.4, 4.83, 1.83], [1.4, 6.54, 7.43], [6.68, 4.57, 2.61], [9.24, 6.66, 2.96], [5.32, 2.94, 10.53], [5.69, 2.69, 5.82], [4.23, 8.42, 7.96]], "Mg": [[5.73, 7.72, 3.02], [8.74, 2.8, 3.54], [0.13, 10.09, 2.8]], "O": [[2.0, 1.81, 8.66], [9.33, 3.97, 9.66], [1.28, 3.32, 10.45], [0.14, 7.99, 2.33], [7.07, 9.22, 3.1], [0.52, 6.1, 9.36], [7.38, 3.84, 6.3], [2.01, 3.46, 2.61], [3.7, 6.68, 6.82], [1.6, 9.2, 4.08], [5.57, 10.1, 4.88], [5.68, 4.38, 4.28], [3.09, 9.54, 6.63], [9.18, 7.53, 4.89], [4.1, 4.72, 10.39], [0.04, 5.07, 6.78], [9.59, 10.17, 4.64], [8.37, 4.82, 3.73], [7.09, 1.63, 7.13], [4.93, 1.95, 4.09], [5.62, 3.7, 8.61], [9.83, 2.79, 1.93], [4.46, 1.5, 6.94], [1.61, 2.91, 6.54], [4.8, 9.86, 9.3], [3.95, 7.8, 4.07], [7.95, 10.05, 9.67], [1.58, 0.8, 2.03], [8.42, 9.99, 7.15], [10.06, 8.32, 10.11], [1.83, 5.98, 1.26], [9.46, 5.73, 1.11], [2.82, 8.24, 1.59], [7.17, 2.57, 2.3], [10.5, 8.05, 7.48], [6.38, 6.93, 5.08], [7.59, 7.41, 10.27], [2.99, 5.46, 3.86], [2.52, 7.62, 8.93], [2.6, 1.08, 4.67], [0.35, 5.53, 3.31], [4.63, 3.24, 1.94], [6.66, 4.55, 0.49], [1.38, 7.07, 5.41], [2.1, 9.78, 10.27], [4.47, 4.31, 6.38], [7.96, 5.56, 8.14], [5.13, 6.8, 8.99], [6.35, 0.29, 1.13], [9.53, 2.46, 7.66], [10.09, 2.61, 4.86], [5.02, 5.96, 2.17], [4.22, 10.48, 2.68], [2.29, 4.8, 8.15], [9.03, 10.33, 1.69], [10.3, 0.81, 9.86], [7.33, 6.71, 2.22], [5.49, 8.32, 1.05], [0.44, 0.06, 6.89], [3.74, 1.43, 0.43], [7.59, 1.45, 4.62], [6.02, 8.96, 7.22], [6.95, 2.01, 9.7]], "Y": [[8.41, 5.65, 5.98], [1.14, 4.1, 4.84], [8.58, 1.59, 0.59], [7.37, 8.96, 5.35]], "Zr": [[3.65, 9.74, 4.66], [2.49, 1.17, 6.84], [9.84, 9.75, 8.68], [6.57, 0.07, 8.29], [4.03, 9.78, 0.73], [9.16, 1.28, 6.01]]}}, "density": {"method": "The volume that VASP's r²SCAN+rVV10 gave after the learned potential's quench.", "known_error": "It was 4% from the measured density (root mean square) in 45 oxide glasses and dense films.", "g_per_cm3": 8.14}, "thermal_conductivity": {"method": "Calculated by the harmonic theory of Allen and Feldman, in r²SCAN+rVV10 without spin, by our plane-wave PAW DFT code. That relaxed the cell's atoms again at its volume, to 0.003 eV/Å, and found its force constants by perturbation theory, at 500 eV and Γ. They were interpolated to 4×4×4 wavevectors, with the long-ranged forces of the Born charges. A mode's diffusivity sums its couplings to the others by the heat flux, and we gave that sum's delta function a Gaussian's standard deviation of 1.2 meV, which is four spacings of the lower half of the modes. The modes have Bose–Einstein statistics, and the structure is frozen at every temperature. Anharmonicity, the long free paths of sound waves, any electrons' heat and a film's interfaces are left out.", "known_error": "It usually reads low, and it failed its check on films. For about 55 bulk oxide glasses at room temperature, it gave a median 0.8 of the measured value, and 0.65 to 1.1 for eight in ten. About a quarter of those were measured as diffusivities, which we multiplied by our own heat capacities. For 19 oxide and nitride films the median was 0.8 too, but that range was 0.5 to 1.6, and it predicted the changes between one laboratory's films no better than assuming none. In–Zn and In–Ga–Zn oxides read 0.45 to 0.75, and no oxide of Hf or Zr could be checked. Other temperatures are nearly unchecked, and the cold values can be much lower still, as Si₃N₄'s was at 100 K.", "at_300_k_w_per_m_k": 0.921, "along_x_y_and_z_at_300_k_w_per_m_k": [0.911, 0.908, 0.942], "by_temperature_w_per_m_k": {"100 K": 0.446, "150 K": 0.626, "200 K": 0.759, "250 K": 0.854, "300 K": 0.921, "400 K": 1.0, "500 K": 1.05, "600 K": 1.07}}, "dielectric_response": {"method": "Perturbation theory in r²SCAN+rVV10 by our DFT code, on a shifted 2×2×2 mesh, with the ions' part from the harmonic modes at Γ. One soft mode can dominate that part in a cell.", "known_error": "These weren't themselves checked against measurements. In 356 oxide cells both constants were a median 2% above those of a method in VASP, whose static constant erred by about 25% against measured oxides. That one was 1.6 to 1.8 times too high for five of nine films with much La or Zr, and only 0.4 to 0.6 of the four highest measured constants, those of Nb₂O₅, SrTa₂O₆, LaLuO₃ and a bismuth borate.", "electronic_dielectric_constant": 4.44, "static_dielectric_constant": 22.9, "mean_born_charges_e": {"Hf": 4.98, "Mg": 2.17, "O": -2.51, "Y": 4.04, "Zr": 5.13}}, "run_times": ["r²SCAN+rVV10 relaxation, perturbation theory with a field and Allen–Feldman sums in our DFT code (97 atoms): 715 s on 16 vCPUs (AMD EPYC)."]}